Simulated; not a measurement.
{"formula": "K3SbS4", "space_group": "I-43m", "property": "Mössbauer parameters", "of": {"nucleus": "121Sb"}, "method": {"name": "r²SCAN+rVV10", "program": "dft", "known_error": "In our tests its isomer shifts missed 16 measured ones by 0.5 mm/s on average, and its quadrupole couplings missed 83 measured ones of various elements, three of them Sb's, by 10% in the median."}, "notes": ["The parameters are for atoms at rest. Velocities are for the γ ray of 37.13 keV.", "The isomer shift is against InSb, from the density at the nucleus by a straight line that is fitted to the measured shifts of 16 sites. In our tests that line put InSb itself at +0.47 mm/s, and not at zero. How well it ranks similar crystals hasn't been tested.", "The values leave out spin–orbit coupling.", "The remaining notes are on the crystal's structure and ground state.", "A real form can lie above another if it is made at high pressure or temperature. DFT can also misrank two forms, as r²SCAN puts rutile above anatase, and hcp Co above bcc.", "The gap in r²SCAN+rVV10 is typically 20 to 30% too narrow, by our tests."], "values": {"sites": {"Sb": {"isomer_shift_mm_per_s": 2.75, "quadrupole_coupling_mm_per_s": 0}}}, "structure": {"cell": {"a": 7.654}, "sites": [["K", "6b", 0, 0.5, 0.5], ["Sb", "2a", 0, 0, 0], ["S", "8c", 0.1779, 0.1779, 0.1779]], "relaxed_in": "r²SCAN+rVV10", "starting_structure": "a calculated one from the Materials Project"}, "ground_state": {"method": "r²SCAN+rVV10", "program": "dft", "energy_above_hull_meV_per_atom": 6, "magnetic_order": "none"}, "notes_on_the_results": {"notes": ["By Löwdin's projections, Sb's valence shell holds 1.34 s and 2.52 p electrons. These counts move charge from anions to cations, so they compare only between sites with like neighbours, and to about 0.03 electron. In a few test crystals an s electron was worth about −19 mm/s of shift, and a p electron +1.", "The remaining notes are on the crystal's structure and ground state.", "The crystal lies 6 meV per atom above another structure of this formula, a measured one (COD 8103946) in space group Cmc2_1."]}, "run_times": {"this_property": ["r²SCAN+rVV10 single point with electric field gradients (8 atoms, 6×6×6 k-mesh): 12 s on 4 vCPUs (AMD EPYC).", "r²SCAN+rVV10 single point (8 atoms, 6×6×6 k-mesh): 13 s on 4 vCPUs (AMD EPYC).", "Together these used 1.7 vCPU-minutes."]}}